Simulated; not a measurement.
{"step": "Ru(dmbd)(CO)3* → Ru(dmbd)(CO)2* + CO*", "covered_by": "NH*, 12 in the cell, or 7.5 a nm²", "abbreviations": {"dmbd": "2,3-dimethylbutadiene, C6H10"}, "face": "Ru(0001)", "about": "Part of a network of reactions for the thermal atomic layer deposition of Ru on itself. The slab was cut from the crystal at rev-vdW-DF2's lattice (a = 2.711, c = 4.276 Å), and is 6.4 Å thick, with its lowest 50% of atoms held. In rev-vdW-DF2's tests of this slab with Cl, CO and an adatom, a finer k-mesh than the energies' moved an energy of adsorption by up to 0.01 eV (0.5%), a wider cell (where the site was the same) by 0.01 eV (0.6%), and more held layers by 0.07 eV (3.3%), where the percentages are of those energies' mean size.", "method": "Plane-wave PAW DFT in our DFT code. rev-vdW-DF2 made the structures and vibrations, from starts that learned potentials proposed, and r²SCAN+rVV10, optB88-vdW and RPBE are single points on those structures. optB88-vdW is close kin to rev-vdW-DF2, so their agreement shows little. RPBE has no dispersion, so it binds large fragments too weakly, to the slab and to each other. A star marks what is adsorbed. Energies are electronic, with no zero-point energy unless they say so. PET-MAD ran with D3 dispersion. The slab is Ru100, with its lowest 50 atoms held, in a cell of 1.59 nm² by 25 Å, with a dipole correction. Its k-mesh is 2×2 shifted for structures and 3×3 shifted for energies, which are extrapolated from a Gaussian smearing of 0.2 eV. Each energy had a search for lower electronic states. rev-vdW-DF2's also tested for a magnet, and the other methods have spin only where it found one. In a bond or a structure the slab's atoms are marked (s) and the layer's (l), and z is from the slab's highest atom under the layer alone. Atoms count as bonded within 1.22 times the sum of their covalent radii plus 0.1 Å, and hollows of different stacking aren't told apart. Wavenumbers are with the slab held still, so by the reduced mass the stretch of a bond to one of its atoms is too low, by up to about half where that atom is much the lighter. The layer is held still too, so the stretch of a heavy atom's bond to one of its light atoms can be several times too low. The layer's copies are spectators, and whatever the equation names is added to them. Every structure has that same count, which stay whole on the slab but are arranged anew, and its energy is taken against the layer alone, as its own search arranged it, which needn't be the lowest way. What is added can squeeze the spectators into the rest of a small cell, which can cost more than on a wide face at this coverage. Only a metal atom that is added, bare or in a complex, may bond to spectators, and not if one of its ligands is their like. Any other bond to one counts as another species, and so as another step. Whether such a layer would form, or last at a process's temperature, isn't tested here. Each reactant and product is at its lowest found, in a cell of its own with the whole layer. But Ru(dmbd)(CO)3* was sought by landing the free molecule, so a lower form may lie behind a barrier. A path may pass through such a form, and the values still count from the given one.", "the_layer_alone_in_rev-vdW-DF2": {"copies_by_their_bonds": {"N to 3 Ru": 12}}, "search": "The learned potential PET-MAD began 18 scans and 40 guesses with the bonds half made, tried tops in 64 further arrangements of the spectators, and refined the lowest. DFT tried 2 of its lowest paths, and a lower one may exist. Moves between sites, of the spectators too, are taken to be faster than the step.", "known_errors": ["Against 15 barriers of small molecules on Ru, Rh, Ir and NiAl, derived from measurements (three are those of functionals that match molecular beams, one of them RPBE), the mean absolute error was 0.41 eV (46% of the mean size) in rev-vdW-DF2, 0.50 (55%) in r²SCAN+rVV10, 0.35 (39%) in optB88-vdW and 0.16 (18%) in RPBE. On average rev-vdW-DF2 put the 7 from the gas 0.56 eV (77%) too low, the 5 splittings on the surface 0.29 eV (31%) too low and the 3 recombinations 0.28 eV (22%) too high. In rev-vdW-DF2, 29 differences between them of over 0.2 eV (0.87 on average) were 58% off, and 86% had the right sign. So rev-vdW-DF2 missed our pass mark (0.2 eV and 25%, with differences under 50% off and 85% right in sign). RPBE met it. Trends between faces are barely tested. No measured case had a halogen, a precursor or a large ligand, or was on Mo or a silicide.", "In all 26 whole reactions that were checked against tabulated enthalpies (of metal halides, carbonyls and RuO₄), all four methods put the way from the gaseous precursor to the film too far uphill, by a mean 1.6 to 1.9 eV a molecule (47% to 57% of the mean size). Their spread doesn't show this error, and how it's shared among the steps is unknown.", "That check is of clean faces. Among spectators only two values were checked, water's binding among O on Ru and CO's barrier to burning among O on Rh (with 0.44 of a layer, against the measured 0.5), and the mean absolute error was 0.18 eV (20% of the mean size) in rev-vdW-DF2, 0.33 (37%) in r²SCAN+rVV10, 0.18 (21%) in optB88-vdW and 0.27 (30%) in RPBE. These are too few for a pass.", "A lower arrangement may exist. A fragment that is no step's reactant has seldom had such a start.", "Of 161 random states and tops on covered faces, a search twice as long from another seed found one lower by over 0.1 eV for 29 (18%), by 1.12 eV at most, and only a higher one for 25. It found one for 1 of the 2 that had none.", "In 14 random cases with no spin in the narrower cells, VASP's r²SCAN+rVV10 gave the saddles' heights over their two ends within 0.008 eV of this program's on average (1.0% of their mean size), and 0.04 eV at worst."], "outcome": "The top is a saddle that was converged on DFT's forces, with a negative curvature along its mode. DFT relaxations from its two sides gave the structures before and after it. Those could stop at 0.05 eV/Å, so either may be a shelf and no true minimum.", "top_above_the_reactants_eV": {"covered": {"rev-vdW-DF2": 0.14, "r²SCAN+rVV10": 0.17, "optB88-vdW": 0.15, "RPBE": -0.38, "range": "0.55 eV, 262% of their mean size (0.03 eV without RPBE)"}, "clean": {"rev-vdW-DF2": 0.2, "r²SCAN+rVV10": 0.17, "optB88-vdW": 0.27, "RPBE": -0.03}}, "top_above_the_free_molecule_eV": {"covered": {"rev-vdW-DF2": -2.82, "r²SCAN+rVV10": -3.47, "optB88-vdW": -2.59, "RPBE": 0.24, "range": "3.71 eV, 163% of their mean size (0.88 eV without RPBE)", "signs": "differ, but only by RPBE's"}, "clean": {"rev-vdW-DF2": -3.56, "r²SCAN+rVV10": -4.22, "optB88-vdW": -3.36, "RPBE": -0.95}}, "rise_of_the_top_from_the_clean_face_eV": {"rev-vdW-DF2": 0.75, "r²SCAN+rVV10": 0.75, "optB88-vdW": 0.77, "RPBE": 1.19, "range": "0.44 eV, 51% of their mean size (0.02 eV without RPBE)", "signs": "agree"}, "entrance": "PET-MAD pressed the molecule through the layer onto the slab and lifted it off in several ways, and DFT relaxed only the highest point of the lowest one or two, with the height of its centre held and springs that keep its bonds from stretching far, which can raise it. A point whose layer then moved by over 0.8 Å is passed over, so the easiest way in may be lower. It lay 4.3 Å from the slab, and at -0.31 eV against the free molecule in rev-vdW-DF2. So no clear barrier over the gas was seen, but the potential may hide one further in.", "rates": {"about": "By transition-state theory, at kT/h over the highest in free energy of the top and the two sides, with no tunnelling, diffusion or count of equivalent paths. Where two fragments meet, a constant is per site, and is to be multiplied by both coverages. The adsorbate's atoms vibrate harmonically on a rigid slab, with imaginary modes and those under 50 cm⁻¹ raised to that, which understates the entropy of what is loosely bound. They leave out the layer's own vibrations and the entropy of its arrangements. The products apart have no energy here, so no rise to them is counted.", "°C": [200, 300, 400], "forward": {"rev-vdW-DF2_zero_point_change_to_the_top_eV": -0.04, "rev-vdW-DF2_prefactor_over_the_top_at_300_°C_per_s": "4.2e+13", "log10_rate_constant_per_s": {"rev-vdW-DF2": [12.5, 12.7, 12.9], "r²SCAN+rVV10": [12.1, 12.4, 12.7], "optB88-vdW": [12.3, 12.6, 12.8], "RPBE": [13.0, 13.1, 13.1], "range": [0.9, 0.7, 0.4], "range_without_RPBE": [0.4, 0.3, 0.2]}}, "from_the_gas": {"about": "Of an ideal gas that is trapped at every collision, and then either leaves or takes this step, on 15 sites a nm². It assumes a free way to where the path begins, which may be a ready hole in the layer, so the real chance may be orders of magnitude lower.", "collisions_per_site_and_s_at_10_Pa": [4900.0, 4500.0, 4100.0], "log10_chance_per_collision_if_the_way_in_is_free": {"rev-vdW-DF2": [0.0, 0.0, 0.0], "r²SCAN+rVV10": [0.0, 0.0, 0.0], "optB88-vdW": [0.0, 0.0, 0.0], "RPBE": [-15.2, -14.0, -13.1], "range": [15.2, 14.0, 13.1], "range_without_RPBE": [0.0, 0.0, 0.0]}}}, "in_rev-vdW-DF2": {"apart": {"Ru(dmbd)(CO)3*": "Ru to 3 Ru; C to 1 Ru (×2); C to 3 Ru; C to 2 Ru; O to 1 Ru"}, "along_the_path": {"before": {"eV_against_the_top_on_the_structures_mesh": -0.04, "parting_Ru1–C20_Å": 2.26, "bonded": "Ru to 3 Ru; C to 3 Ru (×3); O to 1 Ru (×3)"}, "top": {"eV_against_the_top_on_the_structures_mesh": 0.0, "parting_Ru1–C20_Å": 2.75, "bonded": "Ru to 3 Ru; C to 3 Ru (×3); O to 1 Ru (×2)"}, "after": {"eV_against_the_top_on_the_structures_mesh": -0.34, "parting_Ru1–C20_Å": 3.71, "bonded": "Ru to 3 Ru; C to 3 Ru (×3); O to 1 Ru (×2)"}}, "at_the_top": {"bonds_to_the_slab_Å": {"Ru1–Ru(s)": [2.71, 2.75, 2.86], "C18–Ru(s)": [2.15, 2.22, 2.27], "O19–Ru(s)": [2.19], "C20–Ru(s)": [2.01, 2.13, 2.25], "C22–Ru(s)": [2.09, 2.27, 2.3], "O23–Ru(s)": [2.21]}, "own_bonds_Å": {"Ru1–C2": 2.15, "Ru1–C5": 2.21, "C2–C5": 1.44, "C5–C6": 1.5, "Ru1–C10": 2.26, "C5–C10": 1.44, "Ru1–C11": 2.22, "C10–C11": 1.43, "C10–C14": 1.5, "Ru1–C18": 1.95, "C18–O19": 1.25, "C20–O21": 1.21, "Ru1–C22": 2.04, "C22–O23": 1.25}, "bader_charge_e": -1.49, "bader_charges_e": {"Ru1": 0.64, "C2": -0.11, "C5": -0.08, "C6": 0.03, "C10": -0.07, "C11": -0.14, "C14": 0.04, "C18": 0.42, "O19": -1.09, "C20": 0.53, "O21": -1.12, "C22": 0.39, "O23": -1.09}, "work_function_eV": {"the_layer_alone": 3.21, "with_it": 3.33}, "wavenumbers_cm-1": "54i 56 69 79 111 113 130 142 152 157 168 182 200 213 238 290 310 314 334 350 365 380 393 395 408 420 432 448 462 487 503 569 583 709 752 817 875 897 945 963 988 991 1001 1021 1168 1263 1328 1356 1361 1387 1401 1415 1420 1423 1449 1453 1464 1471 1596 2927 2929 2983 3001 3008 3016 3038 3078 3081 3093", "to_the_nearest_spectators_Å": ["H15–H(l) 2.05", "H13–H(l) 2.83", "C18–N(l) 2.98"], "structure_Å": "Ru1 0.00 0.00 2.22; C2 -1.23 0.56 3.89; H3 -1.00 1.60 4.16; H4 -2.29 0.34 3.83; C5 -0.38 -0.52 4.33; C6 -0.96 -1.81 4.83; H7 -1.00 -1.81 5.93; H8 -1.98 -1.93 4.45; H9 -0.37 -2.68 4.50; C10 1.03 -0.28 4.21; C11 1.43 0.96 3.63; H12 0.95 1.90 3.88; H13 2.48 1.06 3.33; C14 2.06 -1.27 4.68; H15 2.97 -1.21 4.07; H16 2.34 -1.01 5.71; H17 1.70 -2.31 4.66; C18 -0.18 1.81 1.50; O19 -0.30 2.95 1.99; C20 1.10 -2.39 1.42; O21 1.05 -2.94 2.50; C22 -1.68 -0.93 1.52; O23 -2.73 -1.40 2.02; Ru(s) -0.41 -1.55 -0.02; Ru(s) -1.69 0.86 0.09; Ru(s) 0.98 0.98 -0.12; Ru(s) -0.41 3.26 -0.17; Ru(s) 0.95 -3.81 -0.15; Ru(s) 2.22 -1.45 0.04; Ru(s) -3.09 -1.52 -0.15; H(l) 3.66 -0.64 2.22; H(l) 5.01 1.67 2.22; N(l) -3.14 1.65 1.19"}}, "notes": ["Where a top lies below the reactants or the products, the barrier is only the rise to the higher of those.", "In RPBE the reactant lies above the free molecule at this structure, so barriers and rates from that state mean little there."], "doubts": ["Some of these results are doubtful; see the notes after them."], "notes_on_the_results": {"doubts": ["Ru(dmbd)(CO)3* has a ligand that touches its Ru only by another atom than the usual C, which is 2.61 Å away.", "Ru(dmbd)(CO)3* on the clean face has a ligand that touches its Ru only by another atom than the usual C, which is 2.70 Å away.", "In rev-vdW-DF2 1 of 4 starts of Ru(dmbd)(CO)3* on the clean face didn't stay as they were. The lowest of those became Ru(dmbd)(CO)2* + CO*, 0.15 eV above the given state, which may be short-lived."]}, "run_times": ["a search for a fragment's layers with the learned potential PET-MAD (162 atoms): 2,599 s on 16 vCPUs (AMD EPYC).", "anneals by molecular dynamics, and relaxations with a learned potential, and not DFT (124 atoms): 93 s on one shared H100.", "relaxations with a learned potential, and not DFT (124 atoms): 1 s on one shared H100.", "rev-vdW-DF2 relaxation of a slab in our DFT code, 4 runs (124 atoms): 105 to 121 s each on 16 vCPUs (AMD EPYC).", "rev-vdW-DF2 single point on a slab in our DFT code, with a search for lower electronic states, 4 runs (124 to 147 atoms): 83 to 1,520 s each on 16 vCPUs (AMD EPYC).", "a search for a fragment's poses with the learned potential PET-MAD (123 atoms): 978 s on 16 vCPUs (AMD EPYC).", "a search for a step's saddles with the learned potential PET-MAD, 2 runs (123 to 147 atoms): 1,497 to 4,118 s each on 16 vCPUs (AMD EPYC).", "a search for a fragment's poses among spectators with the learned potential PET-MAD (147 atoms): 1,424 s on 16 vCPUs (AMD EPYC).", "rev-vdW-DF2 search for a saddle and its ends in our DFT code, with the learned potential PET-MAD choosing the steps (147 atoms): 1,934 s on 16 vCPUs (AMD EPYC).", "r²SCAN+rVV10 single point on a slab in our DFT code, with a search for lower electronic states, 2 runs (124 to 147 atoms): 439 to 592 s each on 16 vCPUs (AMD EPYC).", "optB88-vdW single point on a slab in our DFT code, with a search for lower electronic states, 2 runs (124 to 147 atoms): 150 to 188 s each on 16 vCPUs (AMD EPYC).", "RPBE single point on a slab in our DFT code, with a search for lower electronic states, 2 runs (124 to 147 atoms): 127 to 138 s each on 16 vCPUs (AMD EPYC).", "rev-vdW-DF2 force constants of an adsorbate by finite differences in our DFT code, 4 runs (147 atoms): 1,733 to 2,119 s each on 16 vCPUs (AMD EPYC)."]}